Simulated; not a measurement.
{"material": "BaGe3", "space_group": "P6_3/mmc (194)", "method": "Plane-wave PAW DFT in our DFT code, on a perfect, fully ordered crystal, which may really be disordered, or stable only at another pressure or temperature. The main method, r²SCAN, relaxed it at 0 K within its space group, and searched its primitive cell for a lower electronic or magnetic state. Its Fermi surface is in r²SCAN, PBEsol, LAK (the meta-GGA of Lebeda, Aschebrock and Kümmel), HSE06 and r²SCAN with spin–orbit coupling, all from that structure and any moments, with no further search. Spin–orbit coupling is left out unless it's named. The interpolated bands were cut into sheets at a row of energies, for a thermal mean at 295 K, and Chambers's formula was summed over the electrons' semiclassical orbits on them, without magnetic breakdown. Except in any section on phonons, the scattering isn't calculated. Every state is assumed to have either the same mean free path λ or the same relaxation time, whose size then cancels from the weak-field Hall coefficient.", "definitions": "The Hall tensor R is that of E = (R B) × J, and is negative for electrons. Its mean is a third of its trace. The Hall density is 1/|eR|, from that mean, and counts the carriers only for a single round pocket. ρλ is the resistivity times an equal path, and its mean is that of the mean conductivity. The Hall mobility is the size of the mean R over the mean resistivity, so in an anisotropic metal it mixes directions. It's left out where the anisotropy is extreme, or puts it above the mobility for every choice of axes. The ballistic conductance is per area of the named plane. x lies along a, y in the plane of a and b, and z at right angles to both.", "tests": "Our tests, as shares of a Hall tensor's largest component (or of 0.5e-10 m³/C, if that is more), for assumed scattering: in the main method, finer meshes and sheets moved about 4,000 metals' tensors at 0 K by a median 0.3%, about one in 100 by over 10%, and the worst by 56%. Our own sum over the triangles stands in for the orbits where the usual sheets failed, where ρλ differs over tenfold between directions, or where the tensors at 0 and 295 K lie very far apart. In PBEsol, VASP with BoltzTraP2 repeated 131 cells of up to 8 atoms within a median 2.5% for equal paths and 5% for equal times, though a tenth were over about 20% off, and the worst 73%. The finer settings moved the mean transverse magnetoresistance at 100 T nm by a median 0.3% of itself and up to 20%, where it's over 0.001%. HSE06's k-mesh is twice as coarse as the others', and neither it nor the phonons' meshes were tested.", "lab_check": "Our Hall coefficients missed their lab check, which was fixed beforehand for equal paths. In 15 nonmagnetic compounds at room temperature, two of them silicides and none an aluminide, the main method's differed from the measured ones by a median 59%, with one sign wrong, and 5 of 14 elements' signs were wrong too. For equal times the compounds' differed by 57%, with no sign wrong. With the phonons' own scattering they differed by 39%, with no sign wrong, in the 14 that gave a value. Most of the measurements are of films or were read off figures, and three doubtful ones were left out. Other studies of three of our worst misses, which we looked for only afterwards, differ from those used by up to tenfold and lie nearer to ours, so these figures may overstate our errors up to twofold.", "series": ["The Ba–Ge system: Hall coefficients"], "doubts": ["Some of these results are doubtful; see the notes after them."], "with_the_phonons'_scattering": "Its phonons weren't calculated, so its stability is unchecked too.", "Hall_coefficient_at_295_K_for_assumed_scattering_1e-10_m3_C": {"r²SCAN": {"equal_mean_free_paths": {"field along a": -2.26, "field along c": -26.6, "mean": -10.4}, "equal_relaxation_times": {"field along a": -0.738, "field along c": -24.1, "mean": -8.53}}, "PBEsol": {"equal_mean_free_paths": {"field along a": -1.71, "field along c": -21.9, "mean": -8.42}, "equal_relaxation_times": {"field along a": -0.817, "field along c": -20.8, "mean": -7.47}}, "LAK": {"equal_mean_free_paths": {"field along a": -2.13, "field along c": -27.0, "mean": -10.4}, "equal_relaxation_times": {"field along a": -0.572, "field along c": -23.7, "mean": -8.27}}, "HSE06": {"equal_mean_free_paths": {"field along a": -2.09, "field along c": -26.7, "mean": -10.3}, "equal_relaxation_times": {"field along a": -0.671, "field along c": -23.8, "mean": -8.37}}, "r²SCAN with spin–orbit coupling": {"equal_mean_free_paths": {"field along a": -2.42, "field along c": -26.9, "mean": -10.6}, "equal_relaxation_times": {"field along a": -0.806, "field along c": -22.8, "mean": -8.15}}}, "its_mean_for_equal_paths": {"sign": "All 5 methods with a value have it negative, though they share that assumption.", "range_across_methods_1e-10_m3_C": 2.18, "as_percent_of_their_mean_size": 22.0}, "from_that_mean": {"r²SCAN": {"sign": "as of electrons", "Hall_density_1e22_per_cm3": 0.602, "Hall_density_per_atom": 0.156, "Hall_mobility_for_each_nm_of_path_cm2_V_s": 5.86}, "PBEsol": {"sign": "as of electrons", "Hall_density_1e22_per_cm3": 0.741, "Hall_density_per_atom": 0.193, "Hall_mobility_for_each_nm_of_path_cm2_V_s": 4.82}, "LAK": {"sign": "as of electrons", "Hall_density_1e22_per_cm3": 0.599, "Hall_density_per_atom": 0.156, "Hall_mobility_for_each_nm_of_path_cm2_V_s": 5.84}, "HSE06": {"sign": "as of electrons", "Hall_density_1e22_per_cm3": 0.606, "Hall_density_per_atom": 0.158, "Hall_mobility_for_each_nm_of_path_cm2_V_s": 5.79}, "r²SCAN with spin–orbit coupling": {"sign": "as of electrons", "Hall_density_1e22_per_cm3": 0.59, "Hall_density_per_atom": 0.153, "Hall_mobility_for_each_nm_of_path_cm2_V_s": 5.95}}, "by_band_in_r²SCAN_for_equal_paths": {"about": "The bands near the Fermi level, upwards in energy, but for those with next to no part. Two that a screw axis sticks together on a face of the zone count as one.", "bands": [{"percent_of_the_conductivity": 51.0, "part_of_the_mean_Hall_coefficient_1e-10_m3_C": -2.82}, {"percent_of_the_conductivity": 49.0, "part_of_the_mean_Hall_coefficient_1e-10_m3_C": -7.56}]}, "magnetoresistance": {"about": "The rise of the resistivity in a field, in % and to no finer than 0.001, for equal paths. It depends only on the field times the path. A mean is over fields and currents along x, y and z. These values have no lab check.", "transverse_mean": {"r²SCAN": {"100 T nm": 1.3, "1000 T nm": 28.0}, "PBEsol": {"100 T nm": 1.7, "1000 T nm": 35.0}, "LAK": {"100 T nm": 1.2, "1000 T nm": 27.0}, "HSE06": {"100 T nm": 1.1, "1000 T nm": 27.0}, "r²SCAN with spin–orbit coupling": {"100 T nm": 1.2, "1000 T nm": 28.0}}, "longitudinal_mean": {"r²SCAN": {"100 T nm": 0.65, "1000 T nm": 13.0}, "PBEsol": {"100 T nm": 0.82, "1000 T nm": 15.0}, "LAK": {"100 T nm": 0.59, "1000 T nm": 12.0}, "HSE06": {"100 T nm": 0.54, "1000 T nm": 11.0}, "r²SCAN with spin–orbit coupling": {"100 T nm": 0.57, "1000 T nm": 12.0}}, "in_r²SCAN_at_100_T_nm": {"field along x": {"current along x": 0.92, "current along y": 2.1, "current along z": 0.35}, "field along y": {"current along x": 2.1, "current along y": 0.93, "current along z": 0.35}, "field along z": {"current along x": 1.4, "current along y": 1.4, "current along z": 0.091}}}, "Fermi_surface": {"r²SCAN": {"rho_lambda_1e-16_ohm_m2": {"along a": 43.2, "along c": 8.12, "mean": 17.7}, "mean_speed_1e5_m_s": 11.6, "ballistic_conductance_1e15_S_m2": {"(0001)": 0.673, "(10-10)": 0.184, "(11-20)": 0.19, "(10-11)": 0.555}}, "PBEsol": {"rho_lambda_1e-16_ohm_m2": {"along a": 41.9, "along c": 8.06, "mean": 17.5}, "mean_speed_1e5_m_s": 10.7, "ballistic_conductance_1e15_S_m2": {"(0001)": 0.68, "(10-10)": 0.191, "(11-20)": 0.197, "(10-11)": 0.561}}, "LAK": {"rho_lambda_1e-16_ohm_m2": {"along a": 43.6, "along c": 8.17, "mean": 17.8}, "mean_speed_1e5_m_s": 12.0, "ballistic_conductance_1e15_S_m2": {"(0001)": 0.666, "(10-10)": 0.181, "(11-20)": 0.187, "(10-11)": 0.552}}, "HSE06": {"rho_lambda_1e-16_ohm_m2": {"along a": 42.7, "along c": 8.2, "mean": 17.8}, "mean_speed_1e5_m_s": 12.6, "ballistic_conductance_1e15_S_m2": {"(0001)": 0.665, "(10-10)": 0.184, "(11-20)": 0.191, "(10-11)": 0.553}}, "r²SCAN with spin–orbit coupling": {"rho_lambda_1e-16_ohm_m2": {"along a": 43.9, "along c": 8.12, "mean": 17.8}, "mean_speed_1e5_m_s": 11.5, "ballistic_conductance_1e15_S_m2": {"(0001)": 0.673, "(10-10)": 0.182, "(11-20)": 0.188, "(10-11)": 0.553}}}, "at_0_K": {"Hall_coefficient_1e-10_m3_C": {"r²SCAN": {"equal_mean_free_paths": {"field along a": -2.48, "field along c": -31.6, "mean": -12.2}, "equal_relaxation_times": {"field along a": -0.775, "field along c": -27.6, "mean": -9.71}}}, "largest_change_of_a_component_with_finer_meshes_and_sheets_in_r²SCAN": {"equal_mean_free_paths": {"1e-10_m3_C": 0.35, "percent_of_the_largest_component": 1.1}, "equal_relaxation_times": {"1e-10_m3_C": 0.23, "percent_of_the_largest_component": 0.8}}}, "copper_calculated_likewise": {"Hall_coefficient_at_295_K_1e-10_m3_C": {"with_the_phonons'_scattering": {"r²SCAN": -0.399, "PBEsol": -0.389, "RPBE": -0.477}, "equal_mean_free_paths": {"r²SCAN": -0.357, "PBEsol": -0.358, "LAK": -0.35, "HSE06": -0.375}, "equal_relaxation_times": {"r²SCAN": -0.452, "PBEsol": -0.453, "LAK": -0.444, "HSE06": -0.472}}, "transverse_magnetoresistance_at_100_T_nm_percent": {"r²SCAN": 0.027, "PBEsol": 0.027, "LAK": 0.027, "HSE06": 0.028}}, "structure_in_r²SCAN": {"conventional_cell": {"lengths_A": [6.8718, 6.8718, 5.0836], "angles_deg": [90.0, 90.0, 120.0]}, "primitive_vectors_A": [[6.8718, 0.0, 0.0], [-3.4359, 5.9512, 0.0], [0.0, 0.0, 5.0836]], "fractional_sites": [["Ba", 0.3333, 0.6667, 0.25], ["Ba", 0.6667, 0.3333, 0.75], ["Ge", 0.8745, 0.7491, 0.25], ["Ge", 0.2509, 0.1255, 0.25], ["Ge", 0.8745, 0.1255, 0.25], ["Ge", 0.1255, 0.2509, 0.75], ["Ge", 0.7491, 0.8745, 0.75], ["Ge", 0.1255, 0.8745, 0.75]]}, "notes_on_the_results": {"doubts": ["In HSE06 the program warned of a possible lower state, with a gap or unpaired spins, though true metals can get that warning too. None was searched for.", "In r²SCAN its ρλ differs 5.3-fold between directions, so a polycrystal's Hall coefficient can lie far from this mean."]}, "run_times": ["r²SCAN relaxation of the crystal, with a search for lower electronic states, in our DFT code (8 atoms): 79 s on 32 vCPUs (Intel Xeon).", "r²SCAN Fermi sheets at 295 K, with their orbits in a magnetic field, in our DFT code (8 atoms): 155 s on 16 vCPUs (AMD EPYC).", "r²SCAN Fermi sheets at 0 K, with their orbits in a magnetic field, in our DFT code, 2 runs (8 atoms): 19 to 49 s each on 16 vCPUs (Intel Xeon).", "PBEsol Fermi sheets at 295 K, with their orbits in a magnetic field, in our DFT code (8 atoms): 149 s on 16 vCPUs (Intel Xeon).", "LAK Fermi sheets at 295 K, with their orbits in a magnetic field, in our DFT code (8 atoms): 263 s on 16 vCPUs (Intel Xeon).", "HSE06 Fermi sheets at 295 K, with their orbits in a magnetic field, in our DFT code (8 atoms): 95 s on 16 vCPUs (AMD EPYC).", "r²SCAN with spin–orbit coupling Fermi sheets at 295 K, with their orbits in a magnetic field, in our DFT code (8 atoms): 174 s on 16 vCPUs (Intel Xeon)."]}